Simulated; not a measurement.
{"formula": "Li2CaLuF8", "space_group": "I-4", "property": "magnetocrystalline anisotropy and orbital moments", "method": {"name": "r²SCAN with spin–orbit coupling, by second variation with a local stand-in for r²SCAN's exchange–correlation kernel in the spins' response", "program": "dft", "known_error": "On 20 ferromagnetic metals in our tests, given their measured structures and orders, it had the measured easy direction for 15 and the anisotropy constant within a factor of two for 10, but another order can reverse its sign."}, "notes": ["These values belong to the calculated collinear order, which may well not be the real one, and another order would have others.", "The finest k-mesh has 2,048 points, with 87 empty bands and a smearing of 0.1 eV.", "An element's sites are numbered as they come in the structure.", "The remaining notes are on the crystal's structure and ground state.", "Without a U, r²SCAN can turn an insulating oxide or halide with moments into a metal.", "r²SCAN can give a metal moments that are too large, or that the real one lacks, and can choose the wrong order."], "values": {"anisotropy_constant_MJ_per_m3": null}, "structure": {"cell": {"a": 5.129, "c": 10.734}, "sites": [["Li", "2a", 0, 0, 0], ["Li", "2c", 0, 0.5, 0.25], ["Ca", "2b", 0, 0, 0.5], ["Lu", "2d", 0, 0.5, 0.75], ["F", "8g", 0.1498, 0.2781, 0.913], ["F", "8g", 0.1711, 0.7799, 0.3263]], "relaxed_in": "r²SCAN", "starting_structure": "a calculated one from the Alexandria database"}, "ground_state": {"method": "r²SCAN", "program": "dft", "energy_above_hull_meV_per_atom": 67, "magnetic_order": "ferromagnetic", "kind_of_order_is_decided_in_this_method": false}, "notes_on_the_results": {"notes": ["None of the figures below is given as a value, since it is an oxide or a halide that comes out as a metal, which is often false and then spoils the anisotropy.", "Spin–orbit coupling is added to the collinear state by second variation. In r²SCAN the spin moments within atomic spheres are Lu 0.13, F1 0.11, F2 0.10 μB. The net spin moment gives μ₀M = 0.08 T.", "The easy axis comes out as c. Spins at right angles to it, along a, cost 0.62 meV per magnetic atom more, so K = 0.70 MJ/m³, to within about 0.30 from the k-points and their smearing.", "Orbital moments within atomic spheres, in second variation, with the spins along c and then along a, and positive where parallel to the atom's spin: Lu 0.603 and 0.839; F1 0.000 and −0.007; F2 −0.007 and −0.005 μB.", "The remaining notes are on the crystal's structure and ground state.", "The ground state's Fermi level lies about 0.1 eV below a gap of about 8.7 eV, with 1 hole between them for every 12 atoms."]}, "run_times": {"this_property": ["r²SCAN single point with force-theorem magnetic anisotropy, 2 runs (12 atoms, 256 k-points, spin-polarised): 67 s and 3.7 min (2,048-point k-mesh for the non-self-consistent bands) on 16 vCPUs (Intel Xeon).", "pymatgen, Ewald sums of magnetic dipoles: 1 s on 4 vCPUs (AMD EPYC).", "Together these used 77 vCPU-minutes."]}}